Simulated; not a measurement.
{"material": "Fm-3m ThSe(100) on P-6m2 TaN(10-10)", "family": "joints between two conductors", "design": {"substrate": "TaN P-6m2", "film": "ThSe", "fit": 1}, "method": "One abrupt interface between two stoichiometric slabs in vacuum, at 0 K, with the film strained to the substrate. Indices are on the axes of each space group's standard setting. Each crystal was relaxed beforehand in r²SCAN+rVV10 in VASP. The learned potential PET-MAD ranked its faces and endings, and with D3 chose the arrangement, and but for magnetic metals and some other magnets set the film's thinning and inner displacements and each slab's far face, which DFT holds as they are. r²SCAN+rVV10 in our DFT code (PAW, 480 eV, dipole correction) relaxed up to 6 Å on each side of the interface, and the same atoms of each slab alone, for up to three pairs of endings. The values are those of the pair with the highest work of separation less the cost of its two cuts, which is the potential's less what the bare slabs gain in DFT.", "check_against_measurements": {"summary": "The works were compared with published values for 30 pairs. The 6 pairs of solid elements, whose values rest on estimated surface energies, were 0.27 J/m² off (root mean square), but the 24 of a metal on a carbide, nitride or boride, mostly measured as liquid drops and then raised by 28% (the median by which the solid metals' calculated surface energies exceed their liquids' measured surface tensions), were 1.3 J/m² too high on average, and their differences hardly beat predicting none (1.15 against 1.26 J/m²). The work functions of 41 faces, nearly all of elements, were 0.31 eV off, and 0.11 eV too low on average. Works between other compounds, and the distance, are unchecked. About a fifth of the library was added after this comparison: most of its magnets, ordered alloys and semimetals, every crystal of over 24 atoms, and those with Pr, Nd or a noble gas.", "properties": {"work of separation": {"bar": "missed, with an error in a change of 1.18 J/m², against a bar of 0.45 and 1.44 for predicting no change", "least_change_taken_as_resolved": "1.45 J/m²"}, "contact potential": {"bar": "missed, with an error in a change of 0.41 eV, against a bar of 0.30 and 0.82 for predicting no change", "least_change_taken_as_resolved": "0.45 eV"}}}, "warnings": ["Nothing tests how far the two crystals would react in time, or whether this interface could be grown. Other faces, endings or oxygen contents can give very different values."], "caution": "Some of these results are doubtful; see the notes after them.", "substrate": {"formula": "TaN", "space_group": "P-6m2", "lattice_lengths_A": [2.931, 2.931, 2.881], "face": "(10-10)", "cells_in_the_ending": 1, "outer_planes_before_relaxing": "N, Ta at 0.8 Å, N at 2.5 Å", "on_the_relaxed_bare_face": "each element's outermost atom lies at a depth of 0.0 Å for N and 0.6 Å for Ta", "bare_work_function_eV": 5.43}, "film": {"formula": "ThSe", "space_group": "Fm-3m", "lattice_lengths_A": [5.926, 5.926, 5.926], "face": "(100)", "cells_in_the_ending": 1, "outer_planes_before_relaxing": "ThSe, ThSe at 3.0 Å", "on_the_relaxed_bare_face": "each element's outermost atom lies at a depth of 0.0 Å for Se and 0.7 Å for Th", "note": "The lattice lengths are the unstrained crystal's, and the bare levels the strained film's.", "bare_work_function_eV": 2.77}, "fit": "1 cell of ThSe(100) on 2 of TaN(10-10), with [01-1] along [1-213], in 16.9 Å² and 28 atoms; the film is strained by −1.1% and −2.8% in the plane and +1.0% along its normal", "values": {"work_of_separation_J_per_m2": 1.73, "shortest_distance_across_A": 2.33, "contact_potential_eV": -2.65}, "standard_errors": {}, "definitions": {"work_of_separation_J_per_m2": "The energy to part the interface into two relaxed slabs, with the film still strained.", "shortest_distance_across_A": "The shortest distance between an atom of the substrate and one of the film.", "contact_potential_eV": "The film's work function less the substrate's, on the bare faces that join."}, "search": ["the learned potential PET-MAD, with D3's dispersion, relaxed 32 placings, and has a work of separation of 1.99 J/m² for this one", "TaN ends, before relaxing and in one cell of its face, in N, Ta at 0.8 Å, N at 2.5 Å", "ThSe ends, before relaxing and in one cell of its face, in ThSe, ThSe at 3.0 Å"], "other_endings": [], "bonding": "shortest distance across 2.33 Å (Th–N, the film's atom first); contacts within 1.17 times their covalent radii and 0.7 Å of both atoms' shortest: Th–N 5.9 per nm² at 2.33 Å", "structure": {"cell_A": [[2.881, 2.93, 0.0], [-2.881, 2.93, 0.0], [0.0, 0.0, 38.4]], "symbols": "Ta N Ta N Ta N Ta N Ta N Ta N Ta N Ta N Ta N Ta N Th Se Th Se Th Se Th Se", "substrate_atoms": 20, "positions_from_the_learned_potential_A": [[0.0, 2.93, 7.61], [1.44, 1.47, 8.44], [0.0, 1.47, 10.13], [-1.44, 2.93, 10.98], [-0.0, 2.93, 12.66], [1.44, 1.47, 13.51], [0.0, 1.46, 15.21], [-1.46, 2.93, 16.03], [-2.88, 2.93, 17.82], [1.39, 1.45, 18.61], [0.0, 0.0, 7.61], [-1.44, 1.47, 8.44], [0.0, 4.4, 10.13], [1.44, 2.93, 10.98], [-0.0, 5.86, 12.66], [-1.44, 1.47, 13.51], [0.0, 4.4, 15.21], [1.46, 2.93, 16.03], [0.0, 2.95, 17.67], [-1.4, 1.45, 18.61], [-0.01, 5.31, 30.11], [-0.02, 2.38, 30.79], [-0.01, 2.41, 27.66], [-0.01, 5.34, 27.22], [-0.02, 5.34, 24.38], [-0.02, 2.41, 24.21], [-0.01, 2.31, 20.5], [-0.01, 5.28, 21.43]], "relaxed_positions_A": [[0.0, 2.93, 7.61], [1.44, 1.47, 8.44], [0.0, 1.47, 10.13], [-1.44, 2.93, 10.98], [0.0, 2.93, 12.66], [1.44, 1.47, 13.51], [0.01, 1.47, 15.2], [-1.43, 2.93, 16.05], [-2.86, 2.94, 17.76], [1.42, 1.47, 18.41], [0.0, 0.0, 7.61], [-1.44, 1.47, 8.44], [0.0, 4.4, 10.13], [1.44, 2.93, 10.98], [0.0, 5.86, 12.66], [-1.44, 1.47, 13.51], [0.01, 4.4, 15.2], [1.45, 2.94, 16.05], [0.02, 2.95, 17.75], [-1.4, 1.48, 18.51], [-0.62, 4.56, 30.03], [-0.62, 1.63, 30.7], [-0.61, 1.66, 27.57], [-0.61, 4.59, 27.13], [-0.63, 4.58, 24.25], [-0.63, 1.65, 24.29], [-0.88, 1.57, 20.78], [-0.86, 4.5, 21.36]], "largest_force_eV_per_A": 0.045}, "notes_on_the_results": {"warnings": ["In the joined cell, through much of the slab of ThSe, some distances between neighbours have changed by about 0.3 Å beyond any strain, so it may no longer have the structure that is named."]}, "run_times": ["structure search with the learned potential PET-MAD and D3 (28 atoms): 86 s on 16 vCPUs (AMD EPYC).", "r²SCAN+rVV10 relaxation of a slab in our DFT code, 4 runs (8 to 28 atoms): 20 to 142 s each on 16 vCPUs (AMD EPYC).", "r²SCAN+rVV10 single point of a slab in our DFT code, 3 runs (8 to 28 atoms): 9 to 29 s each on 16 vCPUs (AMD EPYC)."]}